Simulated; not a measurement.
{"formula": "Ca2Ir3AuGa4", "space_group": "P-4m2", "property": "orbital make-up of the electronic states", "method": {"name": "r²SCAN, with Löwdin's projections of the states", "program": "our DFT code", "known_error": "In our tests on 61 crystals, our DFT code and VASP agreed within 0.05 eV on a centre and 1 point on a share nine times in ten, but another choice of orbitals often changes a share by 10 to 60% of itself, and typically moves a centre by 0.1 eV, or by 0.3 for an early metal's d and 0.7 for a metal's p."}, "notes": ["Our DFT code projects the states on free atoms' orbitals, made orthogonal by Löwdin's method, and our own script averages over energy, so counts and shares are approximate.", "A shell's centre is the mean energy of the middle 80% of its filled states, over all its element's atoms, and its marks are the means around their 10% and 90% points. Its count includes its share of the bonds, so a formally empty shell has one too.", "Energies are from the Fermi level, and states are counted down to −12 eV, or −17 for Ga 4s and Ga 4p. A shell may have gaps between its marks, so its centre is a mean and needn't be a level. Weight in a distant band can pull a mark far out, and the centre too.", "Densities of states are of both spins, and are converged to about 5%, except beside narrow peaks and in dips. Those at the Fermi level are averaged over about 0.1 eV, so beside a steep edge they take in its tail.", "The rest of the states lies in shells that aren't named, such as most elements' outer s, or in no orbital, as between the atoms. Most metals' empty p shells aren't projected on, so their neighbours' counts and shares take in part of that weight.", "The empty d shell of Ca is projected on for the shares, and not for the counts.", "The d shell of Ca is wide enough to take in part of the neighbours' states, so its weight at the Fermi level can be too high.", "These states are calculated without spin–orbit coupling, which would split Au 5d and Ir 5d."], "values": {"filled_shells": {"Ir 5d": {"electrons_per_atom": 8.3, "centre_eV": -2.58, "lower_mark_eV": -4.6, "upper_mark_eV": -1.3}, "Au 5d": {"electrons_per_atom": 9.5, "centre_eV": -5.57, "lower_mark_eV": -6.8, "upper_mark_eV": -3.6}, "Ga 4s": {"electrons_per_atom": 1.3, "centre_eV": -7.05, "lower_mark_eV": -9.3, "upper_mark_eV": -2.4}, "Ga 4p": {"electrons_per_atom": 2.3, "centre_eV": -3.61, "lower_mark_eV": -7.1, "upper_mark_eV": -0.8}}, "states_at_the_fermi_level_per_eV_per_atom": 0.37, "mean_states_per_eV_per_atom_in_ranges_from_the_fermi_level": {"−1.5 to 0 eV": 0.39, "−0.3 to 0 eV": 0.35, "0 to 0.3 eV": 0.41, "0 to 1.5 eV": 0.46}, "shares_at_the_fermi_level_percent": {"Ga 4p": 34, "Ir 5d": 33, "Ca 3d": 13, "Ga 4s": 7, "Au 5d": 2, "the rest": 11}, "states_at_the_fermi_level_per_eV_per_atom_of_its_element": {"Ca 3d": 0.24, "Ir 5d": 0.41, "Au 5d": 0.068, "Ga 4s": 0.069, "Ga 4p": 0.32}}, "structure": {"cell": {"a": 4.151, "c": 10.687}, "sites": [["Ca", "2g", 0, 0.5, 0.2571], ["Ir", "1a", 0, 0, 0], ["Ir", "2g", 0, 0.5, 0.6326], ["Au", "1b", 0.5, 0.5, 0], ["Ga", "1c", 0.5, 0.5, 0.5], ["Ga", "1d", 0, 0, 0.5], ["Ga", "2g", 0, 0.5, 0.8619]], "relaxed_in": "r²SCAN", "starting_structure": "a calculated one from the Alexandria database"}, "ground_state": {"method": "r²SCAN", "program": "our DFT code", "energy_above_hull_meV_per_atom": 29, "magnetic_order": "none"}, "notes_on_the_results": {"notes": ["Within 1.5 eV of the Fermi level the density of states, per eV and atom and averaged over about 0.1 eV, is highest (0.67) at the lower end of that range. Within 1.5 eV of the Fermi level it is lowest (0.29) at −0.90 eV."]}, "run_times": {"this_property": ["Our DFT code, r²SCAN single point with density of states, 2 runs (10 atoms, 324 k-points, 1,536-point k-mesh for the density of states): 28 to 40 s each on 16 vCPUs (AMD EPYC).", "Of these, the runs added for the analysis of the shells (methods run: r²SCAN) used 11 vCPU-minutes.", "Of these, the runs added for the analysis of the Fermi level (methods run: r²SCAN) used 7.5 vCPU-minutes.", "A calculation may also rest on runs that weren't added for it."]}}